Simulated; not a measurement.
{"formula": "Sr3Ca12Al", "space_group": "P4/mmm", "property": "plasma frequency and Fermi velocity", "method": {"name": "r²SCAN", "program": "The DFT code and BoltzTraP2 26.3.1", "known_error": "In our tests on 28 metals, its plasma frequencies missed the measured ones by 13% in the median and were mostly too high, most of all in the magnets Fe and FeSn, at 1.7 and 2.6 times the measured."}, "notes": ["BoltzTraP2 interpolated the bands from 1530 irreducible k-points. The sums over the Fermi surface are at 300 K, without spin–orbit coupling. The plasma frequency is Drude's, unscreened. All electrons are taken to have one mean free path λ, which isn't calculated. Correlations that make electrons heavier are left out."], "values": {"plasma_frequency_eV": 2.43, "rms_fermi_velocity_1e5_m_per_s": 3.29, "resistivity_times_mean_free_path_1e-16_ohm_m2": 30.6, "lowest_plasma_frequency_eV": 2.08, "highest_plasma_frequency_eV": 2.58, "resistivity_times_mean_free_path_along_best_axis_1e-16_ohm_m2": 28.1, "resistivity_times_mean_free_path_along_worst_axis_1e-16_ohm_m2": 37.4}, "structure": {"cell": {"a": 5.599, "c": 21.65}, "sites": [["Sr", "1a", 0, 0, 0], ["Sr", "2g", 0, 0, 0.2678], ["Ca", "1c", 0.5, 0.5, 0], ["Ca", "1d", 0.5, 0.5, 0.5], ["Ca", "2h", 0.5, 0.5, 0.2715], ["Ca", "4i", 0, 0.5, 0.1346], ["Ca", "4i", 0, 0.5, 0.4026], ["Al", "1b", 0, 0, 0.5]], "relaxed_in": "r²SCAN", "starting_structure": "a calculated one from the Alexandria database"}, "ground_state": {"method": "r²SCAN", "program": "dft", "energy_above_hull_meV_per_atom": 50, "magnetic_order": "none"}, "notes_on_the_results": {"notes": ["The plasma frequency is 2.58 eV in the ab plane and 2.08 along c, with a root mean square of 2.43. On their own k-mesh, these sums have 0.88 states per eV and atom at the Fermi level.", "The resistivity times λ is 28.1 × 10⁻¹⁶ Ω m² in the ab plane and 37.4 along c, with a harmonic mean of 30.6."]}, "run_times": {"this_property": ["r²SCAN single point with band energies, 12 runs (16 atoms, 64 k-points): from 13 s (bands at 26 k-points) to 71 s (bands at 765 k-points) on 16 vCPUs (AMD EPYC), summing to 8.7 min.", "BoltzTraP2, band interpolation and Boltzmann transport, 6 runs (16 atoms): from 3 s (18 bands, 26 irreducible k-points) to 25 s (18 bands, 1,530 irreducible k-points) on 4 vCPUs (AMD EPYC), summing to 43 s.", "Together these used 2.4 vCPU-hours."]}}